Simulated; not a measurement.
{"series": "Wet etching by H₂O₂, as an oxidant, with 3 further water molecules: Si–H, with OH or GeH₃ on the centre", "what_changes": "the number of GeH₃ groups on the centre", "about": "These values are gathered from the members' own records, and the series may have further members that aren't given here. A pair of members is compared in the methods that have both. The methods disagree on it if two put it in opposite orders, each by more than any stated margin, and it's otherwise too close to tell if one is within that margin. Signs are counted likewise. A percentage is null where the mean size is within the margin. Agreement between methods doesn't show that they're right.", "quantities": [{"quantity": "the free-energy barrier at 25 °C, in kJ/mol, as the largest rise from the separate reactants, their complex or an intermediate", "methods_and_checks": ["Each cluster is a free molecule, whose name gives the bond that breaks after a dash, or as atoms 1 and 2 of its SMILES, and one step's rate isn't a film's etch rate. The functionals' values are def2-TZVPD single points by PySCF 2.15.1, in SMD water unless another continuum is named, on B3LYP-D4's structures, which a learned potential proposed, and with B3LYP-D4's vibrations. Any CCSD(T) is Psi4 1.11's DLPNO, with MP2's correction to the basis limit and ωB97M-V's solvation. The separate reactants are the cluster alone, and the etchant with its waters, each at 1 mol/L but for water, which is pure. Every method's barrier is along the path whose top is the lowest found by ωB97M-V, though it may start from a minimum beside that path, and every method's highest free energy is on that same path, which needn't be the lowest by the other methods. These calculations missed their check against measurements. ωB97M-V's barriers are 13 kJ/mol (17%) off on average for molecules in water, and order 49 of 53 clearly different pairs rightly, but its differences are about as far off as the measured ones are large. Against films' etch rates it's 27 kJ/mol (30%) off for Si, Ge and their compounds, and 44 (54%) too low for metals' oxides. It orders only 24 of 35 clear pairs of films rightly, and wrongly makes nitride faster than silica in dilute HF, and Ge slower than Si in H₂O₂.", "In our oxidations by peroxides, ωB97M-V is on average 14 kJ/mol (about 12% of the barrier) above CCSD(T) at 100 highest saddles whose O–O is over 1.7 Å, by up to 49, but on average level with it at 292 shorter ones. So a barrier with a long O–O is probably too high, and its choice between two mechanisms with unlike O–O lengths is unreliable.", "The products' complex is the lowest oxidised form that was found, which may lie further steps beyond the last saddle."], "members": [{"member": "Si(OH)₃–H", "note": "Oxidation in several steps.", "ωB97M-V": 128.3, "PBE0-D3(BJ)": 104.2, "r²SCAN-D4": 65.4, "LC-ωPBE-D3(BJ)": 145.6, "CCSD(T)": 126.2, "ωB97M-V in C-PCM": 129.9}, {"member": "Si(GeH₃)(OH)₂–H", "note": "Oxidation in several steps.", "ωB97M-V": 124.2, "PBE0-D3(BJ)": 101.4, "r²SCAN-D4": 62.7, "LC-ωPBE-D3(BJ)": 142.4, "ωB97M-V in C-PCM": 122.5}, {"member": "Si(GeH₃)₂(OH)–H", "note": "Oxidation in several steps.", "ωB97M-V": 118.0, "PBE0-D3(BJ)": 103.3, "r²SCAN-D4": 71.2, "LC-ωPBE-D3(BJ)": 138.2, "ωB97M-V in C-PCM": 116.3}, {"member": "Si(GeH₃)₃–H", "note": "Oxidation in several steps.", "ωB97M-V": 146.3, "PBE0-D3(BJ)": 133.0, "r²SCAN-D4": 102.2, "LC-ωPBE-D3(BJ)": 167.3, "ωB97M-V in C-PCM": 150.1}], "agreement": {"margin": 4.0, "all methods": {"on_each_member's_sign": {"agree": 4, "disagree": 0}, "on_each_pair's_order": {"agree": 3, "disagree": 2, "too_close_to_tell": 1}}, "PBE0-D3(BJ) against ωB97M-V": {"on_each_member's_sign": {"agree": 4, "disagree": 0}, "on_each_pair's_order": {"agree": 3, "disagree": 0, "too_close_to_tell": 3}, "mean_difference": -18.7, "mean_absolute_difference_as_percent_of_the_mean_size": 14.5, "mean_absolute_difference_in_changes_between_members_as_percent_of_their_mean_size": 45.5}, "r²SCAN-D4 against ωB97M-V": {"on_each_member's_sign": {"agree": 4, "disagree": 0}, "on_each_pair's_order": {"agree": 3, "disagree": 2, "too_close_to_tell": 1}, "mean_difference": -53.8, "mean_absolute_difference_as_percent_of_the_mean_size": 41.7, "mean_absolute_difference_in_changes_between_members_as_percent_of_their_mean_size": 79.9}, "LC-ωPBE-D3(BJ) against ωB97M-V": {"on_each_member's_sign": {"agree": 4, "disagree": 0}, "on_each_pair's_order": {"agree": 5, "disagree": 0, "too_close_to_tell": 1}, "mean_difference": 19.2, "mean_absolute_difference_as_percent_of_the_mean_size": 14.8, "mean_absolute_difference_in_changes_between_members_as_percent_of_their_mean_size": 14.7}, "ωB97M-V in C-PCM against ωB97M-V": {"on_each_member's_sign": {"agree": 4, "disagree": 0}, "on_each_pair's_order": {"agree": 6, "disagree": 0}, "mean_difference": 0.5, "mean_absolute_difference_as_percent_of_the_mean_size": 1.7, "mean_absolute_difference_in_changes_between_members_as_percent_of_their_mean_size": 22.2}}}, {"quantity": "the path's highest free energy above the separate reactants at 25 °C, in kJ/mol", "methods_and_checks": ["Each cluster is a free molecule, whose name gives the bond that breaks after a dash, or as atoms 1 and 2 of its SMILES, and one step's rate isn't a film's etch rate. The functionals' values are def2-TZVPD single points by PySCF 2.15.1, in SMD water unless another continuum is named, on B3LYP-D4's structures, which a learned potential proposed, and with B3LYP-D4's vibrations. Any CCSD(T) is Psi4 1.11's DLPNO, with MP2's correction to the basis limit and ωB97M-V's solvation. The separate reactants are the cluster alone, and the etchant with its waters, each at 1 mol/L but for water, which is pure. Every method's barrier is along the path whose top is the lowest found by ωB97M-V, though it may start from a minimum beside that path, and every method's highest free energy is on that same path, which needn't be the lowest by the other methods. These calculations missed their check against measurements. ωB97M-V's barriers are 13 kJ/mol (17%) off on average for molecules in water, and order 49 of 53 clearly different pairs rightly, but its differences are about as far off as the measured ones are large. Against films' etch rates it's 27 kJ/mol (30%) off for Si, Ge and their compounds, and 44 (54%) too low for metals' oxides. It orders only 24 of 35 clear pairs of films rightly, and wrongly makes nitride faster than silica in dilute HF, and Ge slower than Si in H₂O₂.", "In our oxidations by peroxides, ωB97M-V is on average 14 kJ/mol (about 12% of the barrier) above CCSD(T) at 100 highest saddles whose O–O is over 1.7 Å, by up to 49, but on average level with it at 292 shorter ones. So a barrier with a long O–O is probably too high, and its choice between two mechanisms with unlike O–O lengths is unreliable.", "The products' complex is the lowest oxidised form that was found, which may lie further steps beyond the last saddle."], "members": [{"member": "Si(OH)₃–H", "ωB97M-V": 128.3, "PBE0-D3(BJ)": 104.2, "r²SCAN-D4": 65.4, "LC-ωPBE-D3(BJ)": 145.6, "CCSD(T)": 126.2, "ωB97M-V in C-PCM": 129.9}, {"member": "Si(GeH₃)(OH)₂–H", "ωB97M-V": 124.2, "PBE0-D3(BJ)": 101.4, "r²SCAN-D4": 62.7, "LC-ωPBE-D3(BJ)": 142.4, "ωB97M-V in C-PCM": 122.5}, {"member": "Si(GeH₃)₂(OH)–H", "ωB97M-V": 118.0, "PBE0-D3(BJ)": 103.3, "r²SCAN-D4": 71.2, "LC-ωPBE-D3(BJ)": 138.2, "ωB97M-V in C-PCM": 116.3}, {"member": "Si(GeH₃)₃–H", "ωB97M-V": 146.3, "PBE0-D3(BJ)": 133.0, "r²SCAN-D4": 102.2, "LC-ωPBE-D3(BJ)": 167.3, "ωB97M-V in C-PCM": 150.1}], "agreement": {"margin": 4.0, "all methods": {"on_each_member's_sign": {"agree": 4, "disagree": 0}, "on_each_pair's_order": {"agree": 3, "disagree": 2, "too_close_to_tell": 1}}, "PBE0-D3(BJ) against ωB97M-V": {"on_each_member's_sign": {"agree": 4, "disagree": 0}, "on_each_pair's_order": {"agree": 3, "disagree": 0, "too_close_to_tell": 3}, "mean_difference": -18.7, "mean_absolute_difference_as_percent_of_the_mean_size": 14.5, "mean_absolute_difference_in_changes_between_members_as_percent_of_their_mean_size": 45.5}, "r²SCAN-D4 against ωB97M-V": {"on_each_member's_sign": {"agree": 4, "disagree": 0}, "on_each_pair's_order": {"agree": 3, "disagree": 2, "too_close_to_tell": 1}, "mean_difference": -53.8, "mean_absolute_difference_as_percent_of_the_mean_size": 41.7, "mean_absolute_difference_in_changes_between_members_as_percent_of_their_mean_size": 79.9}, "LC-ωPBE-D3(BJ) against ωB97M-V": {"on_each_member's_sign": {"agree": 4, "disagree": 0}, "on_each_pair's_order": {"agree": 5, "disagree": 0, "too_close_to_tell": 1}, "mean_difference": 19.2, "mean_absolute_difference_as_percent_of_the_mean_size": 14.8, "mean_absolute_difference_in_changes_between_members_as_percent_of_their_mean_size": 14.7}, "ωB97M-V in C-PCM against ωB97M-V": {"on_each_member's_sign": {"agree": 4, "disagree": 0}, "on_each_pair's_order": {"agree": 6, "disagree": 0}, "mean_difference": 0.5, "mean_absolute_difference_as_percent_of_the_mean_size": 1.7, "mean_absolute_difference_in_changes_between_members_as_percent_of_their_mean_size": 22.2}}}, {"quantity": "the free energy of the whole reaction with the neutral reagent, between separate molecules with no explicit water at 25 °C, in kJ/mol", "methods_and_checks": ["Each cluster is a free molecule, whose name gives the bond that breaks after a dash, or as atoms 1 and 2 of its SMILES, and one step's rate isn't a film's etch rate. The functionals' values are def2-TZVPD single points by PySCF 2.15.1, in SMD water unless another continuum is named, on B3LYP-D4's structures, which a learned potential proposed, and with B3LYP-D4's vibrations. Any CCSD(T) is Psi4 1.11's DLPNO, with MP2's correction to the basis limit and ωB97M-V's solvation. The separate reactants are the cluster alone, and the etchant with its waters, each at 1 mol/L but for water, which is pure.", "Against eight measured equilibria, ωB97M-V's net reactions are 28 kJ/mol (109%) too favourable for the four in which HF replaces a borate's OH, and 6 (47%) off on average for the rest."], "members": [{"member": "Si(OH)₃–H", "ωB97M-V": -445.9, "PBE0-D3(BJ)": -440.1, "r²SCAN-D4": -444.7, "LC-ωPBE-D3(BJ)": -446.7, "CCSD(T)": -458.0, "ωB97M-V in C-PCM": -443.3}, {"member": "Si(GeH₃)(OH)₂–H", "ωB97M-V": -447.9, "PBE0-D3(BJ)": -441.3, "r²SCAN-D4": -445.9, "LC-ωPBE-D3(BJ)": -447.9, "CCSD(T)": -459.3, "ωB97M-V in C-PCM": -445.7}, {"member": "Si(GeH₃)₂(OH)–H", "ωB97M-V": -433.7, "PBE0-D3(BJ)": -425.4, "r²SCAN-D4": -428.4, "LC-ωPBE-D3(BJ)": -433.8, "CCSD(T)": -444.0, "ωB97M-V in C-PCM": -431.2}, {"member": "Si(GeH₃)₃–H", "ωB97M-V": -396.9, "PBE0-D3(BJ)": -390.2, "r²SCAN-D4": -393.1, "LC-ωPBE-D3(BJ)": -397.0, "CCSD(T)": -407.9, "ωB97M-V in C-PCM": -394.5}], "agreement": {"margin": 4.0, "all methods": {"on_each_member's_sign": {"agree": 4, "disagree": 0}, "on_each_pair's_order": {"agree": 5, "disagree": 0, "too_close_to_tell": 1}}, "PBE0-D3(BJ) against ωB97M-V": {"on_each_member's_sign": {"agree": 4, "disagree": 0}, "on_each_pair's_order": {"agree": 5, "disagree": 0, "too_close_to_tell": 1}, "mean_difference": 6.85, "mean_absolute_difference_as_percent_of_the_mean_size": 1.6, "mean_absolute_difference_in_changes_between_members_as_percent_of_their_mean_size": 4.6}, "r²SCAN-D4 against ωB97M-V": {"on_each_member's_sign": {"agree": 4, "disagree": 0}, "on_each_pair's_order": {"agree": 5, "disagree": 0, "too_close_to_tell": 1}, "mean_difference": 3.07, "mean_absolute_difference_as_percent_of_the_mean_size": 0.7, "mean_absolute_difference_in_changes_between_members_as_percent_of_their_mean_size": 8.5}, "LC-ωPBE-D3(BJ) against ωB97M-V": {"on_each_member's_sign": {"agree": 4, "disagree": 0}, "on_each_pair's_order": {"agree": 5, "disagree": 0, "too_close_to_tell": 1}, "mean_difference": -0.25, "mean_absolute_difference_as_percent_of_the_mean_size": 0.1, "mean_absolute_difference_in_changes_between_members_as_percent_of_their_mean_size": 1.5}, "CCSD(T) against ωB97M-V": {"on_each_member's_sign": {"agree": 4, "disagree": 0}, "on_each_pair's_order": {"agree": 5, "disagree": 0, "too_close_to_tell": 1}, "mean_difference": -11.2, "mean_absolute_difference_as_percent_of_the_mean_size": 2.6, "mean_absolute_difference_in_changes_between_members_as_percent_of_their_mean_size": 3.5}, "ωB97M-V in C-PCM against ωB97M-V": {"on_each_member's_sign": {"agree": 4, "disagree": 0}, "on_each_pair's_order": {"agree": 5, "disagree": 0, "too_close_to_tell": 1}, "mean_difference": 2.42, "mean_absolute_difference_as_percent_of_the_mean_size": 0.6, "mean_absolute_difference_in_changes_between_members_as_percent_of_their_mean_size": 0.8}}}]}